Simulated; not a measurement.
{"formula": "Mn2RuIr9", "space_group": "P4/mmm", "property": "Mössbauer parameters", "of": {"nucleus": "193Ir"}, "method": {"name": "r²SCAN", "program": "dft", "known_error": "These runs use the DFT code's usual PAW data, as the ground state did."}, "notes": ["The hyperfine field rests on the calculated magnetic order, leaves out its orbital and dipolar parts, which can be as large, and isn't given as a value. It has hardly been tested at this nucleus, and may be several times off.", "Spin–orbit coupling is left out, which can move the gradients at and beside Ir. In our tests it moved some heavy elements' by next to nothing, and Bi's in Bi₂Se₃ by over half.", "The gradients are those of the magnetic state, whose order, uneven filling of the orbitals or slight distortion can give a site a gradient or an asymmetry that the structure's symmetry forbids.", "The remaining notes are on the crystal's structure and ground state.", "r²SCAN can give a metal moments that are too large, or that the real one lacks, and can choose the wrong order."], "caution": "Some of these results are doubtful; see the notes after them.", "values": {"sites": {"Ir1": {"isomer_shift_mm_per_s": 0.51, "quadrupole_splitting_mm_per_s": -0.06, "contact_hyperfine_field_T": null}, "Ir2": {"isomer_shift_mm_per_s": 0.45, "quadrupole_splitting_mm_per_s": -0.51, "Vzz_1e21_V_per_m2": -3.28, "asymmetry": 0.15, "Vzz_axis": "at right angles to c", "contact_hyperfine_field_T": null}, "Ir3": {"isomer_shift_mm_per_s": 0.39, "quadrupole_splitting_mm_per_s": -0.98, "Vzz_1e21_V_per_m2": -6.36, "asymmetry": 0, "Vzz_axis": "along c", "contact_hyperfine_field_T": null}, "Ir4": {"isomer_shift_mm_per_s": 0.42, "quadrupole_splitting_mm_per_s": -0.46, "Vzz_1e21_V_per_m2": -2.85, "asymmetry": 0.49, "Vzz_axis": "at right angles to c", "contact_hyperfine_field_T": null}}, "mean_isomer_shift_mm_per_s": 0.43}, "structure": {"cell": {"a": 3.819, "c": 11.497}, "sites": [["Mn", "2g", 0, 0, 0.3354], ["Ru", "1a", 0, 0, 0], ["Ir", "1c", 0.5, 0.5, 0], ["Ir", "2e", 0, 0.5, 0.5], ["Ir", "2h", 0.5, 0.5, 0.333], ["Ir", "4i", 0, 0.5, 0.165]], "relaxed_in": "r²SCAN", "starting_structure": "a calculated one from the Alexandria database"}, "ground_state": {"method": "r²SCAN", "program": "dft", "energy_above_hull_meV_per_atom": 4, "magnetic_order": "antiferromagnetic"}, "notes_on_the_results": {"notes": ["The parameters are for atoms at rest. Velocities are for the γ ray of 73 keV. The splitting has the sign of eQVzz, for the ground level's tabulated quadrupole moment Q of +751 mb (Stone, IAEA, INDC(NDS)-0833, 2021). A site's number counts its element's sites in the structure's order.", "At Ir1, a coarser mesh of k-points changes the quadrupole splitting by 0.02 mm/s.", "So its gradient, in 10²¹ V/m², isn't given as a value: Vzz = −0.40 along c and η = 0.", "At Ir1 the calculation gives a contact hyperfine field of zero.", "At Ir2 the calculation gives a contact hyperfine field of zero.", "At Ir3, a coarser mesh of k-points changes the quadrupole splitting by 0.05 mm/s.", "At Ir3 the calculation gives a contact hyperfine field of size 52.1 T.", "At Ir4 the calculation gives a contact hyperfine field of size 36.0 T.", "By Löwdin's projections in the DFT code, Ir2's d orbitals hold 7.95 electrons, and dxy + dx²−y² − (dxz + dyz)/2 − dz² is +0.11, with z along the axis of Vzz; Ir3's d orbitals hold 7.93 electrons, and dxy + dx²−y² − (dxz + dyz)/2 − dz² is +0.08, with z along the axis of Vzz; Ir4's d orbitals hold 7.89 electrons, and dxy + dx²−y² − (dxz + dyz)/2 − dz² is +0.05, with z along the axis of Vzz. These counts move charge from anions to cations, so they compare only between sites with like neighbours, and to about 0.03 electron. A positive imbalance makes Vzz more positive, but uneven p orbitals, which aren't counted, often outweigh it.", "The isomer shift is against Ir metal, from the density at the nucleus by a straight line that is fitted to the measured shifts of 7 sites. So few sites make the known error itself unsure, and five of them are complex ions, which we calculated in salts of our own choice."]}, "run_times": {"this_property": ["r²SCAN single point with electric field gradients (12 atoms, 1,152 k-points, spin-polarised): 1.7 min on 16 vCPUs (Intel Xeon).", "r²SCAN single point with electric field gradients on a coarser k-mesh as a check (12 atoms, 486 k-points, spin-polarised): 96 s on 4 vCPUs (Intel Xeon).", "r²SCAN single point (12 atoms, 486 k-points, spin-polarised): 49 s on 16 vCPUs (AMD EPYC).", "Together these used 47 vCPU-minutes."]}}